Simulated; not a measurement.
{"formula": "C24H28N4O14", "space_group": "P1", "property": "electric field gradients and quadrupole couplings", "method": {"name": "r²SCAN+rVV10", "program": "dft", "known_error": "In our tests on 74 crystals, 83 quadrupole couplings of various elements lay typically 10% from the measured ones, and within 25% four times in five, though small ones can be far off."}, "notes": ["The gradients are for atoms at rest. Vzz is the tensor's principal value of largest size. A coupling is the size of eQVzz/h, for the isotope's tabulated quadrupole moment Q (Stone, IAEA, INDC(NDS)-0833, 2021). A site's number counts its element's sites in the structure's order.", "Our tests had no ²H, and no ¹⁴N in a molecule. Where water or a CH₃, NH₃ or NH₄ group turns, a measured coupling is an average, and can be far smaller."], "caution": "Some of these results are doubtful; see the notes after them.", "structure": {"cell": {"a": 5.042, "b": 7.052, "c": 17.073, "alpha": 94.23, "beta": 94.13, "gamma": 96.7}, "sites": [["C", "1a", 0, 0, 0], ["C", "1a", 0.0061, 0.5248, 0.9023], ["C", "1a", 0.0138, 0.9219, 0.1298], ["C", "1a", 0.0489, 0.5236, 0.9833], ["C", "1a", 0.1478, 0.0363, 0.0701], ["C", "1a", 0.1808, 0.4296, 0.3499], ["C", "1a", 0.1953, 0.2346, 0.4689], ["C", "1a", 0.2698, 0.777, 0.5582], ["C", "1a", 0.3129, 0.7876, 0.6396], ["C", "1a", 0.332, 0.3011, 0.5398], ["C", "1a", 0.3447, 0.506, 0.2853], ["C", "1a", 0.3477, 0.3214, 0.4052], ["C", "1a", 0.4629, 0.8669, 0.5156], ["C", "1a", 0.5487, 0.8867, 0.6769], ["C", "1a", 0.5666, 0.4217, 0.5261], ["C", "1a", 0.5815, 0.3387, 0.9097], ["C", "1a", 0.6135, 0.9004, 0.7636], ["C", "1a", 0.7008, 0.4269, 0.7782], ["C", "1a", 0.734, 0.9752, 0.6311], ["C", "1a", 0.7583, 0.8803, 0.0121], ["C", "1a", 0.7672, 0.4317, 0.8645], ["C", "1a", 0.7753, 0.905, 0.2529], ["C", "1a", 0.8529, 0.4273, 0.0235], ["C", "1a", 0.9517, 0.0355, 0.2046], ["H", "1a", 0.0175, 0.3229, 0.3228], ["H", "1a", 0.0941, 0.4321, 0.7529], ["H", "1a", 0.0541, 0.4395, 0.2041], ["H", "1a", 0.1446, 0.0848, 0.2381], ["H", "1a", 0.1286, 0.8064, 0.147], ["H", "1a", 0.1565, 0.5992, 0.8695], ["H", "1a", 0.0915, 0.6963, 0.5283], ["H", "1a", 0.1636, 0.7161, 0.6736], ["H", "1a", 0.2309, 0.5973, 0.0143], ["H", "1a", 0.2189, 0.8912, 0.7877], ["H", "1a", 0.3712, 0.3269, 0.6553], ["H", "1a", 0.4513, 0.2213, 0.0413], ["H", "1a", 0.4323, 0.2099, 0.3701], ["H", "1a", 0.3943, 0.2629, 0.8828], ["H", "1a", 0.4764, 0.4005, 0.2663], ["H", "1a", 0.4441, 0.863, 0.4518], ["H", "1a", 0.4553, 0.8886, 0.8687], ["H", "1a", 0.4702, 0.6372, 0.309], ["H", "1a", 0.5987, 0.8406, 0.2151], ["H", "1a", 0.6563, 0.166, 0.1612], ["H", "1a", 0.8209, 0.0358, 0.361], ["H", "1a", 0.8571, 0.4416, 0.6725], ["H", "1a", 0.8881, 0.7893, 0.2708], ["H", "1a", 0.8782, 0.4211, 0.0867], ["H", "1a", 0.9201, 0.0577, 0.6551], ["H", "1a", 0.8308, 0.0356, 0.5164], ["H", "1a", 0.9047, 0.5328, 0.4089], ["H", "1a", 0.9446, 0.0013, 0.886], ["O", "1a", 0.0574, 0.071, 0.9314], ["O", "1a", 0.0725, 0.5832, 0.3893], ["O", "1a", 0.1803, 0.5532, 0.2202], ["O", "1a", 0.2648, 0.2476, 0.6112], ["O", "1a", 0.372, 0.151, 0.0892], ["O", "1a", 0.4616, 0.4119, 0.7509], ["O", "1a", 0.5651, 0.8226, 0.9654], ["O", "1a", 0.5715, 0.4454, 0.4469], ["O", "1a", 0.6793, 1.0041, 0.318], ["O", "1a", 0.7501, 0.5018, 0.5728], ["O", "1a", 0.765, 0.8326, 0.0879], ["O", "1a", 0.8352, 0.2028, 0.1875], ["O", "1a", 0.853, 0.9216, 0.7907], ["O", "1a", 0.9826, 0.1161, 0.4532], ["N", "1a", 0.4117, 0.8897, 0.8092], ["N", "1a", 0.6244, 0.3354, 0.9874], ["N", "1a", 0.6866, 0.9636, 0.5529], ["N", "1a", 0.9018, 0.4377, 0.7319]], "relaxed_in": "r²SCAN+rVV10", "starting_structure": "a measured one from the Crystallography Open Database"}, "values": {"sites": {"C1": {"Vzz_1e21_V_per_m2": 2.55, "asymmetry": 0.48}, "C2": {"Vzz_1e21_V_per_m2": 3.89, "asymmetry": 0.11}, "C3": {"Vzz_1e21_V_per_m2": 4.37, "asymmetry": 0.26}, "C4": {"Vzz_1e21_V_per_m2": 3.2, "asymmetry": 0.12}, "C5": {"Vzz_1e21_V_per_m2": -2.8, "asymmetry": 0.05}, "C6": {"Vzz_1e21_V_per_m2": 3.27, "asymmetry": 0.32}, "C7": {"Vzz_1e21_V_per_m2": -2.55, "asymmetry": 0.97}, "C8": {"Vzz_1e21_V_per_m2": 3.52, "asymmetry": 0.31}, "C9": {"Vzz_1e21_V_per_m2": 4.12, "asymmetry": 0.11}, "C10": {"Vzz_1e21_V_per_m2": 3.01, "asymmetry": 0.24}, "C11": {"Vzz_1e21_V_per_m2": 3.56, "asymmetry": 0.29}, "C12": {"Vzz_1e21_V_per_m2": 4.66, "asymmetry": 0.13}, "C13": {"Vzz_1e21_V_per_m2": -3.53, "asymmetry": 0.96}, "C14": {"Vzz_1e21_V_per_m2": 2.23, "asymmetry": 0.42}, "C15": {"Vzz_1e21_V_per_m2": -3.28, "asymmetry": 0.4}, "C16": {"Vzz_1e21_V_per_m2": 3.42, "asymmetry": 0.7}, "C17": {"Vzz_1e21_V_per_m2": 3.55, "asymmetry": 0.27}, "C18": {"Vzz_1e21_V_per_m2": 3.68, "asymmetry": 0.34}, "C19": {"Vzz_1e21_V_per_m2": -3.31, "asymmetry": 0.97}, "C20": {"Vzz_1e21_V_per_m2": -3.25, "asymmetry": 0.65}, "C21": {"Vzz_1e21_V_per_m2": 2.1, "asymmetry": 0.59}, "C22": {"Vzz_1e21_V_per_m2": 3.5, "asymmetry": 0.42}, "C23": {"Vzz_1e21_V_per_m2": 3.4, "asymmetry": 0.72}, "C24": {"Vzz_1e21_V_per_m2": 3.52, "asymmetry": 0.33}, "H1": {"Vzz_1e21_V_per_m2": 2.51, "asymmetry": 0.06, "isotope": "2H", "quadrupole_coupling_size_MHz": 0.173, "highest_NQR_line_MHz": 0.133}, "H2": {"Vzz_1e21_V_per_m2": 3.24, "asymmetry": 0.17, "isotope": "2H", "quadrupole_coupling_size_MHz": 0.224, "highest_NQR_line_MHz": 0.177}, "H3": {"Vzz_1e21_V_per_m2": 3.71, "asymmetry": 0.18, "isotope": "2H", "quadrupole_coupling_size_MHz": 0.256, "highest_NQR_line_MHz": 0.204}, "H4": {"Vzz_1e21_V_per_m2": 2.6, "asymmetry": 0.07, "isotope": "2H", "quadrupole_coupling_size_MHz": 0.18, "highest_NQR_line_MHz": 0.138}, "H5": {"Vzz_1e21_V_per_m2": 2.46, "asymmetry": 0.07, "isotope": "2H", "quadrupole_coupling_size_MHz": 0.17, "highest_NQR_line_MHz": 0.13}, "H6": {"Vzz_1e21_V_per_m2": 2.82, "asymmetry": 0.04, "isotope": "2H", "quadrupole_coupling_size_MHz": 0.195, "highest_NQR_line_MHz": 0.148}, "H7": {"Vzz_1e21_V_per_m2": 2.82, "asymmetry": 0.02, "isotope": "2H", "quadrupole_coupling_size_MHz": 0.195, "highest_NQR_line_MHz": 0.147}, "H8": {"Vzz_1e21_V_per_m2": 2.8, "asymmetry": 0.04, "isotope": "2H", "quadrupole_coupling_size_MHz": 0.193, "highest_NQR_line_MHz": 0.147}, "H9": {"Vzz_1e21_V_per_m2": 2.81, "asymmetry": 0.04, "isotope": "2H", "quadrupole_coupling_size_MHz": 0.194, "highest_NQR_line_MHz": 0.148}, "H10": {"Vzz_1e21_V_per_m2": 3.26, "asymmetry": 0.17, "isotope": "2H", "quadrupole_coupling_size_MHz": 0.225, "highest_NQR_line_MHz": 0.178}, "H11": {"Vzz_1e21_V_per_m2": 3.08, "asymmetry": 0.14, "isotope": "2H", "quadrupole_coupling_size_MHz": 0.213, "highest_NQR_line_MHz": 0.167}, "H12": {"Vzz_1e21_V_per_m2": 1.14, "asymmetry": 0.35, "isotope": "2H", "quadrupole_coupling_size_MHz": 0.079, "highest_NQR_line_MHz": 0.066}, "H13": {"Vzz_1e21_V_per_m2": 2.43, "asymmetry": 0.07, "isotope": "2H", "quadrupole_coupling_size_MHz": 0.168, "highest_NQR_line_MHz": 0.129}, "H14": {"Vzz_1e21_V_per_m2": 2.78, "asymmetry": 0.04, "isotope": "2H", "quadrupole_coupling_size_MHz": 0.192, "highest_NQR_line_MHz": 0.146}, "H15": {"Vzz_1e21_V_per_m2": 2.57, "asymmetry": 0.07, "isotope": "2H", "quadrupole_coupling_size_MHz": 0.178, "highest_NQR_line_MHz": 0.136}, "H16": {"Vzz_1e21_V_per_m2": 2.73, "asymmetry": 0.05, "isotope": "2H", "quadrupole_coupling_size_MHz": 0.188, "highest_NQR_line_MHz": 0.144}, "H17": {"Vzz_1e21_V_per_m2": 2.91, "asymmetry": 0.17, "isotope": "2H", "quadrupole_coupling_size_MHz": 0.201, "highest_NQR_line_MHz": 0.159}, "H18": {"Vzz_1e21_V_per_m2": 2.68, "asymmetry": 0.08, "isotope": "2H", "quadrupole_coupling_size_MHz": 0.185, "highest_NQR_line_MHz": 0.143}, "H19": {"Vzz_1e21_V_per_m2": 2.66, "asymmetry": 0.07, "isotope": "2H", "quadrupole_coupling_size_MHz": 0.184, "highest_NQR_line_MHz": 0.141}, "H20": {"Vzz_1e21_V_per_m2": 3.59, "asymmetry": 0.16, "isotope": "2H", "quadrupole_coupling_size_MHz": 0.248, "highest_NQR_line_MHz": 0.196}, "H21": {"Vzz_1e21_V_per_m2": 3.34, "asymmetry": 0.15, "isotope": "2H", "quadrupole_coupling_size_MHz": 0.231, "highest_NQR_line_MHz": 0.182}, "H22": {"Vzz_1e21_V_per_m2": 2.92, "asymmetry": 0.17, "isotope": "2H", "quadrupole_coupling_size_MHz": 0.202, "highest_NQR_line_MHz": 0.16}, "H23": {"Vzz_1e21_V_per_m2": 2.52, "asymmetry": 0.06, "isotope": "2H", "quadrupole_coupling_size_MHz": 0.174, "highest_NQR_line_MHz": 0.133}, "H24": {"Vzz_1e21_V_per_m2": 2.83, "asymmetry": 0.08, "isotope": "2H", "quadrupole_coupling_size_MHz": 0.195, "highest_NQR_line_MHz": 0.151}, "H25": {"Vzz_1e21_V_per_m2": 2.73, "asymmetry": 0.05, "isotope": "2H", "quadrupole_coupling_size_MHz": 0.189, "highest_NQR_line_MHz": 0.144}, "H26": {"Vzz_1e21_V_per_m2": 1.15, "asymmetry": 0.31, "isotope": "2H", "quadrupole_coupling_size_MHz": 0.08, "highest_NQR_line_MHz": 0.066}, "H27": {"Vzz_1e21_V_per_m2": 3.81, "asymmetry": 0.15, "isotope": "2H", "quadrupole_coupling_size_MHz": 0.264, "highest_NQR_line_MHz": 0.208}, "H28": {"Vzz_1e21_V_per_m2": 3.03, "asymmetry": 0.14, "isotope": "2H", "quadrupole_coupling_size_MHz": 0.209, "highest_NQR_line_MHz": 0.164}, "O1": {"Vzz_1e21_V_per_m2": 15.8, "asymmetry": 0.78, "isotope": "17O", "quadrupole_coupling_size_MHz": 9.76, "highest_NQR_line_MHz": 2.68}, "O2": {"Vzz_1e21_V_per_m2": -16.7, "asymmetry": 0.94, "isotope": "17O", "quadrupole_coupling_size_MHz": 10.3, "highest_NQR_line_MHz": 2.76}, "O3": {"Vzz_1e21_V_per_m2": -17.1, "asymmetry": 0.9, "isotope": "17O", "quadrupole_coupling_size_MHz": 10.6, "highest_NQR_line_MHz": 2.85}, "O4": {"Vzz_1e21_V_per_m2": 15.7, "asymmetry": 0.83, "isotope": "17O", "quadrupole_coupling_size_MHz": 9.69, "highest_NQR_line_MHz": 2.63}, "O5": {"Vzz_1e21_V_per_m2": 13.6, "asymmetry": 0.35, "isotope": "17O", "quadrupole_coupling_size_MHz": 8.43, "highest_NQR_line_MHz": 2.47}, "O6": {"Vzz_1e21_V_per_m2": -13.0, "asymmetry": 0.64, "isotope": "17O", "quadrupole_coupling_size_MHz": 8.06, "highest_NQR_line_MHz": 2.26}, "O7": {"Vzz_1e21_V_per_m2": -12.4, "asymmetry": 0.46, "isotope": "17O", "quadrupole_coupling_size_MHz": 7.68, "highest_NQR_line_MHz": 2.22}, "O8": {"Vzz_1e21_V_per_m2": 14.9, "asymmetry": 0.91, "isotope": "17O", "quadrupole_coupling_size_MHz": 9.2, "highest_NQR_line_MHz": 2.47}, "O9": {"Vzz_1e21_V_per_m2": 16.1, "asymmetry": 0.97, "isotope": "17O", "quadrupole_coupling_size_MHz": 9.96, "highest_NQR_line_MHz": 2.65}, "O10": {"Vzz_1e21_V_per_m2": -11.8, "asymmetry": 0.61, "isotope": "17O", "quadrupole_coupling_size_MHz": 7.29, "highest_NQR_line_MHz": 2.06}, "O11": {"Vzz_1e21_V_per_m2": 15.2, "asymmetry": 0.71, "isotope": "17O", "quadrupole_coupling_size_MHz": 9.44, "highest_NQR_line_MHz": 2.62}, "O12": {"Vzz_1e21_V_per_m2": -16.9, "asymmetry": 0.86, "isotope": "17O", "quadrupole_coupling_size_MHz": 10.4, "highest_NQR_line_MHz": 2.83}, "O13": {"Vzz_1e21_V_per_m2": -12.9, "asymmetry": 0.65, "isotope": "17O", "quadrupole_coupling_size_MHz": 7.99, "highest_NQR_line_MHz": 2.24}, "O14": {"Vzz_1e21_V_per_m2": 11.9, "asymmetry": 0.67, "isotope": "17O", "quadrupole_coupling_size_MHz": 7.37, "highest_NQR_line_MHz": 2.06}, "N1": {"Vzz_1e21_V_per_m2": -5.42, "asymmetry": 0.41, "Vzz_axis": "at 90° to the line to its nearest atom, an H", "isotope": "14N", "quadrupole_coupling_size_MHz": 2.68, "highest_NQR_line_MHz": 2.28}, "N2": {"Vzz_1e21_V_per_m2": -7.44, "asymmetry": 0.2, "Vzz_axis": "at 60° to its shortest bond (to C)", "isotope": "14N", "quadrupole_coupling_size_MHz": 3.67, "highest_NQR_line_MHz": 2.94}, "N3": {"Vzz_1e21_V_per_m2": -3.21, "asymmetry": 0.44, "Vzz_axis": "towards a neighbouring H", "isotope": "14N", "quadrupole_coupling_size_MHz": 1.59, "highest_NQR_line_MHz": 1.36}, "N4": {"Vzz_1e21_V_per_m2": -5.59, "asymmetry": 0.37, "Vzz_axis": "at 89° to the line to its nearest atom, an H", "isotope": "14N", "quadrupole_coupling_size_MHz": 2.76, "highest_NQR_line_MHz": 2.33}}}, "ground_state": {"method": "r²SCAN+rVV10", "program": "dft", "energy_above_hull_meV_per_atom": 219, "magnetic_order": "none"}, "notes_on_the_results": {"notes": ["By Löwdin's projections, N1's p orbital along the axis of Vzz holds 1.59 electrons, and the two across it 1.31 each on average; N2's p orbital along the axis of Vzz holds 1.52 electrons, and the two across it 1.18 each on average; N4's p orbital along the axis of Vzz holds 1.61 electrons, and the two across it 1.31 each on average. These counts move charge from anions to cations, so they compare only between sites with like neighbours, and to about 0.03 electron. In our tests such counts followed large changes of a gradient, but not always those of about 10%.", "Where the asymmetry is near 1, Vzz's sign and axis say little.", "The remaining notes are on the crystal's structure and ground state.", "In our tests on crystals of molecules, so narrow a gap in r²SCAN+rVV10 was typically 25 to 40% narrower than HSE06's, which may itself be too narrow."]}, "run_times": {"this_property": ["r²SCAN+rVV10 single point with electric field gradients (70 atoms, 80 k-points): 53 s on 16 vCPUs (Intel Xeon).", "r²SCAN+rVV10 single point (70 atoms, 80 k-points): 2.3 min on 16 vCPUs (Intel Xeon).", "Together these used 50 vCPU-minutes."]}}